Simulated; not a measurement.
{"formula": "CaPd4P2", "space_group": "P4_2/mnm", "property": "relaxed structure and formation energy", "method": {"name": "r²SCAN", "program": "dft", "known_error": "On compounds other than oxides and halides in our tests, it missed measured formation enthalpies by 0.06 eV per atom and volumes by 1.6% on average. Its competing phases and elements may have used any of our builds. Put on one zero, their energies agreed within 0.13 meV per atom in nine of ten, but about one magnetic run in fifty ended in another state."}, "notes": ["A learned potential took the relaxation's first steps, and DFT finished it. No distortion of lower symmetry was looked for, except any that an order of spins or orbitals brings, so the crystal may be unstable against one.", "The hull is built from a list of measured and predicted phases of these elements, in the same method. Most of those were relaxed by a learned potential and then loosely by DFT, which in a few left the potential's cell as it was.", "In our tests the cohesive energies of 22 transition metals missed by 0.4 eV per atom on average, and a compound carries its elements' errors in proportion.", "The states at the Fermi level are averaged over about 0.1 eV.", "The formation energy is relative to fcc Ca, fcc Pd (ferromagnetic in r²SCAN, unlike the real metal; the moments lower that metal by about 10 meV per Pd atom) and black P (measured enthalpies usually start from red P or else from white P, which lies higher)."], "structure": {"cell": {"a": 7.776, "c": 3.715}, "sites": [["Ca", "2a", 0, 0, 0], ["Pd", "8i", 0.1781, 0.5743, 0], ["P", "4f", 0.2723, 0.2723, 0]], "relaxed_in": "r²SCAN", "before_relaxation": {"source": "a calculated one from the Alexandria database", "space_group": "P4_2/mnm", "cell": {"a": 7.838, "c": 3.733}, "sites": [["Ca", "2a", 0, 0, 0], ["Pd", "8i", 0.1786, 0.5738, 0], ["P", "4f", 0.2716, 0.2716, 0]]}}, "values": {"formation_energy_eV_per_atom": -0.786, "energy_above_hull_meV_per_atom": 36, "cohesive_energy_eV_per_atom": 4.39, "band_gap_eV": 0.0, "states_at_fermi_level_per_eV_per_atom": 0.53, "unenhanced_sommerfeld_coefficient_mJ_per_K2_per_mol_of_atoms": 1.24, "density_g_per_cm3": 7.8, "volume_Å3_per_atom": 16.04, "magnetic_order": "none", "dimensions_of_bonding": 3, "is_polar": false, "nearest_neighbours_Å": {"Pd–P": 2.44, "Ca–P": 2.99}, "neighbours": {"Ca": "6 P (2 at 2.99 and 4 at 3.12 Å) and 8 Pd at 3.17 Å [CaP₆ octahedron, angles 73 to 107°]", "Pd": "3 P (2 at 2.44 and 1 at 2.46 Å), 6 Pd (1 at 2.72, 4 at 2.82 and 1 at 3.00 Å) and 2 Ca at 3.17 Å", "P": "6 Pd (4 at 2.44 and 2 at 2.46 Å) and 3 Ca (1 at 2.99 and 2 at 3.12 Å)"}, "shortest_distances_of_other_pairs_Å": {"Ca–Ca": 3.72}, "lowest_mixture_of_other_formulas": [{"formula": "Ca2Pd4P3", "space_group": "I-4m2", "share_of_atoms": 0.562, "formation_energy_eV_per_atom": -0.978, "structure_is_by_analogy": true}, {"formula": "Ca2Pd21P6", "space_group": "Fm-3m", "share_of_atoms": 0.259, "formation_energy_eV_per_atom": -0.634, "structure_is_from": "Alexandria"}, {"formula": "Pd3P", "space_group": "Pnma", "share_of_atoms": 0.179, "formation_energy_eV_per_atom": -0.509, "structure_is_from": "the Materials Project"}], "energy_above_that_mixture_meV_per_atom": 20}, "notes_on_the_results": {"notes": ["Through its 6 P, Ca shares edges with 2 Ca and 12 Pd, and corners with 8 Ca (Ca–P–Ca 143°) and 12 Pd. Through its 3 P, Pd shares edges with 3 Ca and 1 Pd, and corners with 3 Ca and 13 Pd (Pd–P–Pd 70 to 141°).", "The crystal lies 36 meV per atom above another structure of this formula, one built by analogy with a form of CePt₄P₂, in space group Pnma. That structure has a formation energy of −0.822 eV per atom and 16.5 Å³ per atom, and is listed with 28 atoms in its primitive cell. On its own mesh of k-points, that structure's gap is zero in r²SCAN.", "The relaxed crystal is itself among the listed phases, one from Alexandria.", "No lower state came from starting with parallel spins."]}, "run_times": {"relaxation_and_ground_state": ["The learned potential PET-MAD, first guess at the structure, which DFT may not use (14 atoms): 15 s on 4 vCPUs (AMD EPYC).", "r²SCAN single point, 5 runs (14 atoms): from 8 s (54 k-points, spin-polarised) to 36 s (400 k-points) on 4 vCPUs, summing to 77 s.", "r²SCAN relaxation, 2 runs (14 atoms, 5 steps): 34 s (160 k-points) and 54 s (400 k-points) on 4 vCPUs (Intel Xeon).", "r²SCAN single point with band energies (14 atoms, 192 k-points, bands at 119 k-points): 66 s on 4 vCPUs (Intel Xeon Platinum 8259CL).", "Together these used 16 vCPU-minutes."]}}